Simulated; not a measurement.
{"formula": "BaMgSiO4", "space_group": "P6_3", "property": "Raman spectrum", "method": {"name": "harmonic modes at Γ, from force constants, Born charges and Raman tensors by perturbation theory in r²SCAN, with Placzek's formula for a powder's areas at 532 nm and 300 K, off resonance", "program": "The DFT code, with our own scripts for the modes, their symmetries and their areas", "known_error": "In our tests on 40 insulators, half of 110 measured Raman lines were met within 1.4%, and nine in ten within 7%; the line of largest area was the one that is measured strongest in 8 of 10 crystals (whose spectra we took from memory), and no efficiency was set against a measured one."}, "notes": ["Strongest means of largest area. Widths aren't calculated, and a narrow line may stand taller.", "Only a few kinds of bond are examined in naming a mode's motion, so it may also stretch others.", "Stability away from Γ wasn't calculated.", "The remaining notes are on the crystal's structure and ground state.", "The gap in r²SCAN is typically 20 to 30% too narrow, by our tests."], "caution": "Some of these results are doubtful; see the notes after them.", "values": {"lines_allowed_by_symmetry": 61, "strongest_line_cm-1": 864, "strongest_line_percent_of_area": 14, "strongest_line_efficiency_1e-9_per_cm_per_sr": 15, "total_efficiency_1e-9_per_cm_per_sr": 100, "lines": [{"frequency_cm-1": 29, "symmetry": "E1", "area_percent_of_strongest": null, "kinetic_energy_and_motion": "O 53%, Ba 39%"}, {"frequency_cm-1": 53, "symmetry": "E2", "area_percent_of_strongest": 59, "kinetic_energy_and_motion": "Ba 66%, O 26%"}, {"frequency_cm-1": 67, "symmetry": "A", "area_percent_of_strongest": 31, "kinetic_energy_and_motion": "Ba 93%"}, {"frequency_cm-1": 75, "symmetry": "E1", "area_percent_of_strongest": 6, "kinetic_energy_and_motion": "Ba 62%, O 30%"}, {"frequency_cm-1": 78, "symmetry": "E2", "area_percent_of_strongest": 19, "kinetic_energy_and_motion": "Ba 67%, O 26%"}, {"frequency_cm-1": 82, "symmetry": "A", "area_percent_of_strongest": 15, "kinetic_energy_and_motion": "Ba 59%, O 35%"}, {"frequency_cm-1": 83, "symmetry": "E2", "area_percent_of_strongest": 18, "kinetic_energy_and_motion": "Ba 81%"}, {"frequency_cm-1": 91, "symmetry": "E1", "area_percent_of_strongest": 28, "kinetic_energy_and_motion": "Ba 59%, O 36%"}, {"frequency_cm-1": 91, "symmetry": "E2", "area_percent_of_strongest": 52, "kinetic_energy_and_motion": "Ba 48%, O 37%"}, {"frequency_cm-1": 108, "symmetry": "E1", "area_percent_of_strongest": 17, "kinetic_energy_and_motion": "O 54%, Ba 37%"}, {"frequency_cm-1": 113, "symmetry": "A", "area_percent_of_strongest": 5, "kinetic_energy_and_motion": "O 57%, Ba 28%"}, {"frequency_cm-1": 123, "symmetry": "E2", "area_percent_of_strongest": 4, "kinetic_energy_and_motion": "O 71%, Ba 18%; turns SiO₄ groups"}, {"frequency_cm-1": 125, "symmetry": "A", "area_percent_of_strongest": 4, "kinetic_energy_and_motion": "Ba 57%, O 31%"}, {"frequency_cm-1": 152, "symmetry": "E1", "area_percent_of_strongest": 3, "kinetic_energy_and_motion": "O 50%, Ba 26%"}, {"frequency_cm-1": 155, "symmetry": "E2", "area_percent_of_strongest": 5, "kinetic_energy_and_motion": "O 65%, Si 21%; shifts SiO₄ groups"}, {"frequency_cm-1": 166, "symmetry": "A", "area_percent_of_strongest": 14, "kinetic_energy_and_motion": "O 76%; turns SiO₄ groups"}, {"frequency_cm-1": 176, "symmetry": "E1", "area_percent_of_strongest": 2, "kinetic_energy_and_motion": "O 58%, Ba 15%"}, {"frequency_cm-1": 178, "symmetry": "A", "area_percent_of_strongest": 2, "kinetic_energy_and_motion": "O 57%, Si 22%, Mg 20%; shifts SiO₄ groups"}, {"frequency_cm-1": 200, "symmetry": "E2", "area_percent_of_strongest": 69, "kinetic_energy_and_motion": "O 74%"}, {"frequency_cm-1": 206, "symmetry": "E1", "area_percent_of_strongest": 3, "kinetic_energy_and_motion": "O 70%"}, {"frequency_cm-1": 220, "symmetry": "E2", "area_percent_of_strongest": "<1", "kinetic_energy_and_motion": "O 65%, Si 19%"}, {"frequency_cm-1": 233, "symmetry": "E2", "area_percent_of_strongest": 3, "kinetic_energy_and_motion": "O 65%, Mg 15%"}, {"frequency_cm-1": 235, "symmetry": "A", "area_percent_of_strongest": 6, "kinetic_energy_and_motion": "O 62%, Si 20%, Mg 17%"}, {"frequency_cm-1": 249, "symmetry": "E1", "area_percent_of_strongest": 23, "kinetic_energy_and_motion": "O 73%"}, {"frequency_cm-1": 291, "symmetry": "A", "area_percent_of_strongest": 9, "kinetic_energy_and_motion": "O 74%, Mg 23%"}, {"frequency_cm-1": 310, "symmetry": "E2", "area_percent_of_strongest": 10, "kinetic_energy_and_motion": "O 73%, Mg 26%; bends SiO₄ groups"}, {"frequency_cm-1": 337, "symmetry": "E1", "area_percent_of_strongest": 5, "kinetic_energy_and_motion": "O 58%, Mg 40%"}, {"frequency_cm-1": 347, "symmetry": "A", "area_percent_of_strongest": 19, "kinetic_energy_and_motion": "O 66%, Mg 29%"}, {"frequency_cm-1": 350, "symmetry": "E2", "area_percent_of_strongest": 15, "kinetic_energy_and_motion": "Mg 49%, O 47%"}, {"frequency_cm-1": 354, "symmetry": "A", "area_percent_of_strongest": 23, "kinetic_energy_and_motion": "O 56%, Mg 43%"}, {"frequency_cm-1": 369, "symmetry": "E1", "area_percent_of_strongest": 12, "kinetic_energy_and_motion": "O 54%, Mg 40%"}, {"frequency_cm-1": 397, "symmetry": "A", "area_percent_of_strongest": 11, "kinetic_energy_and_motion": "O 61%, Mg 29%"}, {"frequency_cm-1": 408, "symmetry": "E1", "area_percent_of_strongest": 7, "kinetic_energy_and_motion": "O 69%, Mg 26%; bends SiO₄ groups"}, {"frequency_cm-1": 408, "symmetry": "E2", "area_percent_of_strongest": 6, "kinetic_energy_and_motion": "O 76%, Mg 15%; bends SiO₄ groups"}, {"frequency_cm-1": 422, "symmetry": "A", "area_percent_of_strongest": 5, "kinetic_energy_and_motion": "O 71%, Mg 18%; bends SiO₄ groups"}, {"frequency_cm-1": 435, "symmetry": "E2", "area_percent_of_strongest": "<1", "kinetic_energy_and_motion": "O 63%, Mg 28%; bends SiO₄ groups"}, {"frequency_cm-1": 438, "symmetry": "E1", "area_percent_of_strongest": 12, "kinetic_energy_and_motion": "O 72%, Mg 18%; bends SiO₄ groups"}, {"frequency_cm-1": 449, "symmetry": "A", "area_percent_of_strongest": 5, "kinetic_energy_and_motion": "O 85%; bends SiO₄ groups"}, {"frequency_cm-1": 459, "symmetry": "E1", "area_percent_of_strongest": 2, "kinetic_energy_and_motion": "O 49%, Mg 43%"}, {"frequency_cm-1": 462, "symmetry": "E2", "area_percent_of_strongest": 1, "kinetic_energy_and_motion": "Mg 49%, O 46%; stretches Mg–O"}, {"frequency_cm-1": 521, "symmetry": "E1", "area_percent_of_strongest": "<1", "kinetic_energy_and_motion": "O 55%, Si 29%, Mg 16%; bends SiO₄ groups"}, {"frequency_cm-1": 532, "symmetry": "A", "area_percent_of_strongest": 14, "kinetic_energy_and_motion": "O 43%, Si 36%, Mg 20%; bends SiO₄ groups"}, {"frequency_cm-1": 545, "symmetry": "E2", "area_percent_of_strongest": 2, "kinetic_energy_and_motion": "O 65%, Si 24%; bends SiO₄ groups"}, {"frequency_cm-1": 553, "symmetry": "E2", "area_percent_of_strongest": 2, "kinetic_energy_and_motion": "O 53%, Si 27%, Mg 20%; bends SiO₄ groups"}, {"frequency_cm-1": 566, "symmetry": "E1", "area_percent_of_strongest": 2, "kinetic_energy_and_motion": "O 62%, Si 21%, Mg 16%; bends SiO₄ groups"}, {"frequency_cm-1": 579, "symmetry": "E1", "area_percent_of_strongest": 2, "kinetic_energy_and_motion": "O 55%, Si 23%, Mg 22%; bends SiO₄ groups"}, {"frequency_cm-1": 583, "symmetry": "E2", "area_percent_of_strongest": 2, "kinetic_energy_and_motion": "O 56%, Mg 24%, Si 20%; bends SiO₄ groups"}, {"frequency_cm-1": 594, "symmetry": "A", "area_percent_of_strongest": "<1", "kinetic_energy_and_motion": "O 57%, Mg 27%, Si 16%; bends SiO₄ groups"}, {"frequency_cm-1": 621, "symmetry": "A", "area_percent_of_strongest": 1, "kinetic_energy_and_motion": "O 63%, Mg 28%; bends SiO₄ groups"}, {"frequency_cm-1": 864, "symmetry": "A", "area_percent_of_strongest": 100, "kinetic_energy_and_motion": "O 92%; stretches Si–O"}, {"frequency_cm-1": 878, "symmetry": "E2", "area_percent_of_strongest": 1, "kinetic_energy_and_motion": "O 90%; stretches Si–O"}, {"frequency_cm-1": 880, "symmetry": "E1", "area_percent_of_strongest": 2, "kinetic_energy_and_motion": "O 88%; stretches Si–O"}, {"frequency_cm-1": 911, "symmetry": "E1", "area_percent_of_strongest": 8, "kinetic_energy_and_motion": "O 60%, Si 39%; stretches Si–O antisymmetrically"}, {"frequency_cm-1": 915, "symmetry": "E2", "area_percent_of_strongest": 16, "kinetic_energy_and_motion": "O 60%, Si 40%; stretches Si–O antisymmetrically"}, {"frequency_cm-1": 923, "symmetry": "A", "area_percent_of_strongest": 5, "kinetic_energy_and_motion": "O 65%, Si 35%; stretches Si–O antisymmetrically"}, {"frequency_cm-1": 925, "symmetry": "E2", "area_percent_of_strongest": 2, "kinetic_energy_and_motion": "O 65%, Si 34%; stretches Si–O antisymmetrically"}, {"frequency_cm-1": 926, "symmetry": "E1", "area_percent_of_strongest": 4, "kinetic_energy_and_motion": "O 66%, Si 33%; stretches Si–O antisymmetrically"}, {"frequency_cm-1": 931, "symmetry": "A", "area_percent_of_strongest": 2, "kinetic_energy_and_motion": "O 62%, Si 37%; stretches Si–O antisymmetrically"}, {"frequency_cm-1": 954, "symmetry": "A", "area_percent_of_strongest": 2, "kinetic_energy_and_motion": "O 57%, Si 43%; stretches Si–O antisymmetrically"}, {"frequency_cm-1": 968, "symmetry": "E1", "area_percent_of_strongest": 2, "kinetic_energy_and_motion": "O 62%, Si 38%; stretches Si–O antisymmetrically"}, {"frequency_cm-1": 969, "symmetry": "E2", "area_percent_of_strongest": 3, "kinetic_energy_and_motion": "O 63%, Si 37%; stretches Si–O antisymmetrically"}], "optical_modes_by_where_symmetry_allows_them": {"Raman": "21E2", "Raman and infrared": "20A + 20E1", "neither Raman nor infrared": "21B"}, "mean_electronic_permittivity": 2.8}, "structure": {"cell": {"a": 9.128, "c": 8.757}, "sites": [["Ba", "2a", 0, 0, 0], ["Ba", "2b", "1/3", "2/3", 0.0172], ["Ba", "2b", "1/3", "2/3", 0.5247], ["Mg", "6c", 0.0124, 0.3317, 0.2132], ["Si", "6c", 0.0116, 0.3398, 0.8179], ["O", "6c", 0.0619, 0.3498, 0.9982], ["O", "6c", 0.0908, 0.236, 0.7326], ["O", "6c", 0.0939, 0.5343, 0.7568], ["O", "6c", 0.194, 0.7632, 0.3005]], "relaxed_in": "r²SCAN", "starting_structure": "a calculated one from the Materials Project"}, "ground_state": {"method": "r²SCAN", "program": "dft", "energy_above_hull_meV_per_atom": 22, "magnetic_order": "none"}, "notes_on_the_results": {"notes": ["Its lines under 50 cm⁻¹ aren't counted among the strongest, in the shares or in the efficiencies. They lie close to the laser's own line, and their areas go nearly as the inverse square of an unsure frequency. As calculated, and in percent of the strongest line above 50 cm⁻¹, the area is 227 at 29 cm⁻¹.", "The line at 200 cm⁻¹ is 69% as strong as the strongest, so the calculation's error could make them change places.", "In the vibration at 864 cm⁻¹, with the largest move of an atom taken as 0.1 Å, the first-order changes of length include −0.01 to +0.11 Å for Si–O (1.63 Å long), −0.08 to −0.03 Å for Mg–O (1.92 to 1.94 Å long) and −0.06 to +0.01 Å for Ba–O (2.71 to 3.11 Å long, and changing most at 2.77).", "For the three strongest lines above 50 cm⁻¹, the sites with at least 15% of the kinetic energy are: O3 (32%), O2 (29%) and O4 (28%) in the A line at 864 cm⁻¹; O1 (40%) and O3 (15%) in the E2 line at 200 cm⁻¹; Ba3 (49%) in the E2 line at 53 cm⁻¹. An element's sites are numbered in the structure's order.", "The polar mode at 29 cm⁻¹ is so soft that a small error in the forces would move it far.", "Polar modes are given at their transverse frequencies, with only the Raman area that is scattered within about 15 cm⁻¹ of those. Their longitudinal and oblique waves scatter at other frequencies, up to 997 cm⁻¹, and are left out of the lines, the total and the shares."]}, "run_times": {"this_property": ["r²SCAN DFPT Γ-point phonons, permittivity and Born charges with their ground state (42 atoms, 3×3×3 k-mesh, further k-points of its own for the field's response): 3.3 min on 16 vCPUs (AMD EPYC).", "r²SCAN DFPT Raman tensors and χ⁽²⁾ with their ground state (42 atoms, 2×2×2 k-mesh, 3×3×3 k-mesh for the density and further k-points of its own for the field's response): 2.5 min on 16 vCPUs (Intel Xeon).", "Together these used 92 vCPU-minutes."]}}